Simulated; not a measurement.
{"formula": "Ba2AgUS5", "space_group": "Cmc2_1", "property": "magnetic ordering temperature, exchange couplings and magnons", "method": {"name": "r²SCAN+rVV10 fit to collinear orders' energies, with a classical Monte Carlo", "program": "The DFT code and UppASD 6.0.2", "known_error": "Our tests had too few crystals with such spins to give its error."}, "notes": ["The couplings are from the energies of collinear orders, with the relaxed crystal held. 10 runs were made, in cells of up to 36 atoms. The k-meshes have 24 to 81 points.", "The Curie–Weiss temperature is much rougher than an ordering temperature, and can have the wrong sign where couplings compete.", "With the same couplings, quantum spins S would have mean-field and Curie–Weiss temperatures (S + 1)/S times as large as these classical ones.", "The remaining notes are on the crystal's structure and ground state.", "A partly filled 5f shell has several states in r²SCAN, and a calculation can end in one that is up to 0.1 eV per atom above the lowest, with another gap and another ranking of the magnetic orders.", "The ground state's moments on uranium are the spins alone, without the orbital moments that spin–orbit coupling brings. The real moments on uranium, and their order, may be quite different, or they may vanish.", "r²SCAN puts the filled 5f levels of uranium too high and the empty ones too low, so the real gap may be much wider than r²SCAN's.", "With spin–orbit coupling a gap in r²SCAN+rVV10 is usually too narrow, so it needn't be nearer the real one than the gap without.", "r²SCAN+rVV10 can choose the wrong magnetic order, or give one to a crystal that really has none."], "caution": "Some of these results are doubtful; see the notes after them.", "values": {"neel_temperature_K": null}, "structure": {"cell": {"a": 4.165, "b": 17.827, "c": 12.699}, "sites": [["Ag", "4a", 0, 0.0567, 0], ["Ba", "4a", 0, 0.379, 0.1271], ["Ba", "4a", 0, 0.3932, 0.7533], ["U", "4a", 0, 0.2962, 0.426], ["S", "4a", 0, 0.0031, 0.6739], ["S", "4a", 0, 0.1524, 0.4369], ["S", "4a", 0, 0.1998, 0.064], ["S", "4a", 0, 0.2131, 0.7903], ["S", "4a", 0, 0.4357, 0.3898]], "relaxed_in": "r²SCAN+rVV10", "starting_structure": "a calculated one from the Alexandria database"}, "ground_state": {"method": "r²SCAN+rVV10", "program": "dft", "energy_above_hull_meV_per_atom": 23, "magnetic_order": "antiferromagnetic"}, "notes_on_the_results": {"notes": ["Those differ slightly, which adds to the error of any difference between the runs, and can by itself fail a check.", "Because of the f moments of U, none of the figures below is given as a value.", "They are fitted to E = −Σ J e·e over pairs of unit vectors, so a positive J favours parallel spins. There are 3 couplings, out to 9.2 Å, which take in those of longer bonds. Of the couplings, 2 are too small to tell from none, and taken as none. The fit has no separate term for one bond within that reach, at 8.33 Å, so its coupling is either missing or taken in by others. The model lacks a coupling between spins two steps apart along a row of neighbours, at 8.3 Å, which no order in a merely doubled cell can show. The fit misses the energies by 0.13 meV per spin, where those energies span 5.5 meV per spin. So large a misfit could hide weak couplings that matter, so the results are rough. The spins are U 1.0 μB, by the orders' net moments. Spin–orbit coupling is left out, and the functional describes the f moments of U badly, so what follows may be far from the truth.", "The chief couplings in meV, each with the first atom's number of such neighbours and how their spins lie: U–U −2.69 (2 at 4.17 Å, opposed).", "All of one atom's couplings add up to: U +5.38 meV. In such a sum each counts as positive where it favours this order. In the model, parallel spins lie 5.4 meV per spin above this order, with the structure held.", "In the model this order is stable against every small turn, so no spiral, canting or other order lies lower. But the coupling that the model lacks, two steps along a row, can turn such an order into a spiral, and usually lowers the ordering temperature. So a spiral isn't ruled out for the crystal.", "In a classical Monte Carlo (UppASD) it orders at 0.52 K, against 21 K in mean field. Its couplings of over a twentieth of the strongest join the spins only into chains. The Monte Carlo's figure then rests on what little holds the order together, and on the shape of the sample that was simulated, so it isn't given as a value. Whether and where the real crystal orders would also depend on quantum fluctuations and on the anisotropy, which is left out. The Curie–Weiss temperature is −21 K for these classical spins.", "Magnons, by UppASD's linear spin-wave theory without anisotropy: their band is 11 meV wide, and long waves travel at 6.8 km/s in the fastest direction. The long waves' speed in the slowest direction couldn't be settled.", "The remaining notes are on the crystal's structure and ground state.", "The ground state's band edges weren't searched for again with spin–orbit coupling, so its gap with that may be too wide."]}, "run_times": {"this_property": ["r²SCAN+rVV10 single point, 7 runs (spin-polarised): from 30 s (18 atoms, 81 k-points) to 2.0 min (36 atoms, 24 k-points) on 16 vCPUs (Intel Xeon), summing to 7.7 min.", "r²SCAN+rVV10 single point, 3 runs (spin-polarised): from 1.9 min (18 atoms, 81 k-points) to 3.3 min (36 atoms, 40 k-points) on 16 vCPUs, summing to 7.4 min.", "UppASD, classical Heisenberg Monte Carlo temperature scan with the model's ground state and spin waves (4 spins and 4 couplings per cell, supercells of some thousands of spins): 31 s on 16 vCPUs (AMD EPYC).", "Together these used 4.2 vCPU-hours."]}}